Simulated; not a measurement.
{"formula": "La2NiCu5", "space_group": "Cmcm", "property": "plasma frequency and Fermi velocity", "method": {"name": "r²SCAN", "program": "The DFT code and BoltzTraP2 26.3.1", "known_error": "In our tests on 28 metals, its plasma frequencies missed the measured ones by 13% in the median and were mostly too high, most of all in the magnets Fe and FeSn, at 1.7 and 2.6 times the measured."}, "notes": ["BoltzTraP2 interpolated the bands from 2392 irreducible k-points. The sums over the Fermi surface are at 300 K, without spin–orbit coupling. The plasma frequency is Drude's, unscreened. All electrons are taken to have one mean free path λ, which isn't calculated. Correlations that make electrons heavier are left out."], "structure": {"cell": {"a": 4.152, "b": 15.409, "c": 8.907}, "sites": [["La", "4a", 0, 0, 0], ["La", "4c", 0, 0.1995, 0.25], ["Ni", "4c", 0, 0.5644, 0.25], ["Cu", "4c", 0, 0.4017, 0.25], ["Cu", "8f", 0, 0.1788, 0.6162], ["Cu", "8f", 0, 0.3446, 0.5153]], "relaxed_in": "r²SCAN", "starting_structure": "a calculated one from the Alexandria database"}, "values": {"plasma_frequency_eV": 3.36, "rms_fermi_velocity_1e5_m_per_s": 3.9, "resistivity_times_mean_free_path_1e-16_ohm_m2": 17.9, "lowest_plasma_frequency_eV": 2.18, "highest_plasma_frequency_eV": 3.83, "resistivity_times_mean_free_path_along_best_axis_1e-16_ohm_m2": 13.7, "resistivity_times_mean_free_path_along_worst_axis_1e-16_ohm_m2": 38.1}, "ground_state": {"method": "r²SCAN", "program": "dft", "energy_above_hull_meV_per_atom": 69, "magnetic_order": "none"}, "notes_on_the_results": {"notes": ["The plasma frequency is 3.83 eV along a, 3.80 along c and 2.18 along b, with a root mean square of 3.36. On their own k-mesh, these sums have 0.51 states per eV and atom at the Fermi level.", "The resistivity times λ is 13.7 × 10⁻¹⁶ Ω m² along c, 14.7 along a and 38.1 along b, with a harmonic mean of 17.9."]}, "run_times": {"this_property": ["r²SCAN single point with band energies, 14 runs (16 atoms, 192 k-points): from 22 s (bands at 168 k-points) to 1.8 min (bands at 320 k-points) on 16 vCPUs, summing to 15 min.", "BoltzTraP2, band interpolation and Boltzmann transport, 5 runs (16 atoms, 9 bands): from 3 s (64 irreducible k-points) to 29 s (2,392 irreducible k-points) on 4 vCPUs (AMD EPYC), summing to 45 s.", "Together these used 4.0 vCPU-hours."]}}